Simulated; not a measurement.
{"title": "The residual resistivity of amorphous Ru80P20", "composition, at.%": {"Ru": 80.0, "P": 20.0}, "series": ["The residual resistivity of amorphous Ru–P"], "method": "The Kubo–Greenwood formula, summed by our own script on the levels and velocities of plane-wave PAW DFT in VASP 6.6.1, in r²SCAN, PBEsol and LDA, all on structures that PBEsol relaxed at 400 eV on 2×2×2 k-points. Each method has one self-consistent run on each cell, on 8 other inequivalent k-points, at 400 eV, with a Gaussian smearing of 0.1 eV and the PBE PAW datasets P and Ru. The runs have no spin, and no moments were tried. A periodic cell conducts perfectly by itself, so each one's conductivity, as a mean over directions, was summed with an added scattering rate η of 0.1 to 0.5 eV (a Lorentzian's half width), and fitted to 1/(ρ + aη) + cη. The result is the cells' mean ρ, and the extrapolation is our own. The atoms are at rest, so it leaves out phonons, as well as grain boundaries, surfaces, spin–orbit coupling and localisation beyond the cell.", "structures found by": "Three glasses of 140 atoms in a cube were quenched on the learned potential PET-MAD-XS, which has no spin, with every mass set to 40 u. Each random packing was held at 4200 K for 4 ps, cooled to 1260 K at a fixed volume, in 20 ps, and then further at zero pressure. The learned potential PET-MAD relaxed its atoms, and PBEsol then relaxed those and its volume. That is a far faster quench than any real one, and a deposited film may be less dense, differently ordered, partly crystalline or of several phases.", "our tests": "We haven't tested the size of the glass's cell, or the speed of its quench.", "lab check": "This method missed its lab check on glasses. r²SCAN (or PBEsol, for one with moments) was off by a factor of 1.5 on average, where our limit for passing is 1.35, against the measured resistivities of 14 amorphous alloys of transition metals with Si, Al or N. It was too low for 12 of them, and sevenfold too low for the richest in Si. It also put two of Ti with Si in the wrong order, among three pairs that differ only in composition. All were of two elements, only one had N, and none had Cu, Ru, Rh, Ir, B, C, O or two transition metals.", "results": {"r²SCAN": {"the residual resistivity, in µΩ·cm": 129, "the same from each cell alone, µΩ·cm": [130, 125, 131], "the same from η of 0.2 to 0.6 eV, µΩ·cm": 126, "states at the Fermi level, per eV and atom": 0.83}, "PBEsol": {"the residual resistivity, in µΩ·cm": 125, "the same from each cell alone, µΩ·cm": [127, 123, 126], "the same from η of 0.2 to 0.6 eV, µΩ·cm": 123, "states at the Fermi level, per eV and atom": 0.88}, "LDA": {"the residual resistivity, in µΩ·cm": 124, "the same from each cell alone, µΩ·cm": [126, 122, 125], "the same from η of 0.2 to 0.6 eV, µΩ·cm": 122, "states at the Fermi level, per eV and atom": 0.88}}, "the methods' range, as % of their mean": 4, "the relaxed cells, in PBEsol": {"density, g/cm³": 10.8, "shortest and typical distance from an atom of the first element to the nearest of the second, Å": {"P–P": [2.58, 3.24], "P–Ru": [2.18, 2.28], "Ru–Ru": [2.4, 2.55]}}, "the first cell": {"vectors, Å": [[12.335, 0.0, 0.0], [0.0, 12.335, 0.0], [0.0, 0.0, 12.335]], "atoms, Å": [["P", 2.72, 10.94, 7.96], ["P", 7.86, 7.95, 11.52], ["P", 8.85, 0.65, 6.23], ["P", 0.09, 7.76, 5.51], ["P", 10.54, 6.97, 2.39], ["P", 5.97, 5.57, 2.67], ["P", 11.7, 4.13, 3.07], ["P", 4.55, 1.87, 5.84], ["P", 5.77, 7.55, 5.79], ["P", 5.73, 2.83, 1.5], ["P", 9.88, 6.64, 8.66], ["P", 2.07, 6.09, 8.66], ["P", 1.54, 3.35, 11.35], ["P", 10.47, 12.3, 2.62], ["P", 10.47, 10.46, 6.75], ["P", 7.2, 3.96, 10.51], ["P", 0.93, 1.08, 9.06], ["P", 3.24, 5.04, 5.93], ["P", 0.97, 11.48, 12.11], ["P", 10.06, 3.01, 8.78], ["P", 7.98, 9.39, 3.81], ["P", 6.37, 3.69, 8.08], ["P", 6.82, 0.6, 3.24], ["P", 11.25, 1.64, 0.07], ["P", 4.38, 1.26, 11.44], ["P", 5.17, 7.59, 8.93], ["P", 3.84, 6.4, 11.71], ["P", 2.43, 10.78, 2.94], ["Ru", 2.3, 7.87, 2.82], ["Ru", 5.52, 0.62, 1.06], ["Ru", 7.07, 6.07, 4.6], ["Ru", 9.98, 2.73, 5.83], ["Ru", 7.92, 11.38, 7.74], ["Ru", 1.88, 5.5, 4.04], ["Ru", 8.62, 8.31, 1.95], ["Ru", 9.46, 7.57, 4.47], ["Ru", 12.2, 6.83, 8.91], ["Ru", 6.61, 9.58, 0.82], ["Ru", 4.98, 11.01, 11.67], ["Ru", 11.7, 7.93, 0.49], ["Ru", 4.81, 4.42, 0.16], ["Ru", 2.85, 3.04, 4.72], ["Ru", 3.94, 4.38, 2.75], ["Ru", 0.36, 5.98, 1.92], ["Ru", 8.64, 6.57, 6.67], ["Ru", 11.6, 5.98, 4.47], ["Ru", 0.22, 11.57, 3.48], ["Ru", 3.03, 0.71, 7.05], ["Ru", 9.73, 3.49, 2.17], ["Ru", 3.24, 2.2, 1.11], ["Ru", 6.97, 9.79, 10.27], ["Ru", 10.18, 7.71, 10.7], ["Ru", 6.68, 0.08, 9.67], ["Ru", 3.02, 11.87, 0.96], ["Ru", 8.38, 5.64, 11.31], ["Ru", 6.03, 8.22, 2.97], ["Ru", 9.46, 3.16, 11.92], ["Ru", 2.26, 11.2, 5.3], ["Ru", 9.33, 11.13, 10.13], ["Ru", 5.04, 3.19, 10.24], ["Ru", 2.78, 9.68, 11.53], ["Ru", 5.26, 1.7, 8.06], ["Ru", 0.8, 1.04, 1.36], ["Ru", 4.91, 2.01, 3.43], ["Ru", 10.78, 10.05, 1.73], ["Ru", 4.2, 6.64, 4.32], ["Ru", 6.05, 9.75, 5.28], ["Ru", 1.93, 7.54, 0.26], ["Ru", 12.1, 8.45, 3.24], ["Ru", 7.37, 3.54, 3.47], ["Ru", 5.79, 10.87, 2.85], ["Ru", 3.03, 7.67, 9.95], ["Ru", 6.2, 6.04, 7.49], ["Ru", 6.76, 1.7, 5.41], ["Ru", 5.26, 4.06, 5.19], ["Ru", 8.56, 5.78, 2.41], ["Ru", 1.07, 9.81, 1.35], ["Ru", 2.88, 2.38, 9.12], ["Ru", 8.39, 4.66, 8.62], ["Ru", 4.12, 9.47, 1.41], ["Ru", 11.65, 1.79, 3.51], ["Ru", 9.08, 9.71, 12.24], ["Ru", 11.79, 2.59, 10.39], ["Ru", 7.75, 11.53, 4.91], ["Ru", 12.12, 3.68, 0.61], ["Ru", 7.71, 3.98, 6.16], ["Ru", 11.52, 0.05, 10.36], ["Ru", 7.72, 7.23, 9.29], ["Ru", 0.59, 8.46, 10.52], ["Ru", 11.89, 2.3, 7.54], ["Ru", 0.62, 4.38, 8.95], ["Ru", 1.96, 1.07, 11.25], ["Ru", 5.43, 11.51, 7.45], ["Ru", 2.24, 8.13, 5.41], ["Ru", 6.48, 9.07, 7.75], ["Ru", 4.13, 6.75, 1.56], ["Ru", 9.38, 4.91, 4.63], ["Ru", 5.66, 5.84, 10.36], ["Ru", 1.04, 5.84, 6.58], ["Ru", 4.18, 4.33, 7.98], ["Ru", 9.06, 1.34, 3.88], ["Ru", 5.08, 8.41, 11.51], ["Ru", 9.97, 12.2, 0.33], ["Ru", 1.36, 8.93, 7.88], ["Ru", 1.38, 10.94, 9.81], ["Ru", 1.48, 3.19, 2.7], ["Ru", 2.97, 4.8, 10.34], ["Ru", 3.9, 9.52, 6.74], ["Ru", 10.75, 8.02, 6.94], ["Ru", 9.0, 9.22, 8.65], ["Ru", 1.06, 1.25, 5.41], ["Ru", 8.12, 1.92, 7.92], ["Ru", 11.07, 0.25, 5.5], ["Ru", 10.88, 4.88, 7.17], ["Ru", 1.93, 3.17, 7.01], ["Ru", 0.08, 3.69, 5.35], ["Ru", 0.39, 5.8, 11.5], ["Ru", 11.43, 10.16, 11.51], ["Ru", 3.6, 6.97, 7.19], ["Ru", 10.45, 5.54, 0.4], ["Ru", 10.69, 4.98, 10.12], ["Ru", 7.52, 11.83, 12.06], ["Ru", 11.43, 10.07, 8.84], ["Ru", 6.64, 6.74, 0.72], ["Ru", 4.69, 12.03, 4.92], ["Ru", 2.27, 4.75, 0.72], ["Ru", 7.47, 4.11, 0.88], ["Ru", 8.07, 1.47, 1.43], ["Ru", 10.36, 0.1, 8.06], ["Ru", 2.55, 0.82, 3.34], ["Ru", 4.49, 9.84, 9.42], ["Ru", 10.16, 10.44, 4.22], ["Ru", 0.04, 9.99, 5.55], ["Ru", 9.11, 1.25, 10.23], ["Ru", 8.58, 9.29, 6.17], ["Ru", 3.98, 0.05, 9.52], ["Ru", 3.89, 9.43, 4.04], ["Ru", 7.05, 1.96, 11.51], ["Ru", 0.6, 11.92, 7.33], ["Ru", 8.37, 11.14, 2.2]]}, "run_times": ["melting and quenching, on the learned potential PET-MAD-XS, 3 runs (140 atoms): 1,606 to 1,632 s each on 4 vCPUs (AMD EPYC).", "relaxations with the learned potential PET-MAD, and not DFT, 3 runs (140 atoms): 81 to 109 s each on 4 vCPUs (AMD EPYC).", "PBEsol relaxation, in VASP, 6 runs (140 atoms): 1,661 to 3,723 s each on 32 vCPUs (AMD EPYC, Intel Xeon).", "r²SCAN single point with optical matrix elements, in VASP, 3 runs (140 atoms): 967 to 1,092 s each on 32 vCPUs (AMD EPYC, Intel Xeon).", "PBEsol single point with optical matrix elements, in VASP, 3 runs (140 atoms): 743 to 1,261 s each on 32 vCPUs (AMD EPYC).", "LDA single point with optical matrix elements, in VASP, 3 runs (140 atoms): 772 to 1,067 s each on 32 vCPUs (AMD EPYC)."]}